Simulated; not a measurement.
{"formula": "Pd5InBi2", "space_group": "I4/mmm", "property": "orbital make-up of the electronic states", "method": {"name": "r²SCAN, with Löwdin's projections of the states", "program": "our DFT code", "known_error": "In our tests on 61 crystals, our DFT code and VASP agreed within 0.05 eV on a centre and 1 point on a share nine times in ten, but another choice of orbitals often changes a share by 10 to 60% of itself, and typically moves a centre by 0.1 eV, or by 0.3 for an early metal's d and 0.7 for a metal's p."}, "notes": ["Our DFT code projects the states on free atoms' orbitals, made orthogonal by Löwdin's method, and our own script averages over energy, so counts and shares are approximate.", "A shell's centre is the mean energy of the middle 80% of its filled states, over all its element's atoms, and its marks are the means around their 10% and 90% points. Its count includes its share of the bonds, so a formally empty shell has one too.", "Energies are from the Fermi level, and states are counted down to −12 eV, or −17 for In 5s, In 5p, Bi 6s and Bi 6p. A shell may have gaps between its marks, so its centre is a mean and needn't be a level. Weight in a distant band can pull a mark far out, and the centre too.", "Densities of states are of both spins, and are converged to about 5%, except beside narrow peaks and in dips. Those at the Fermi level are averaged over about 0.1 eV, so beside a steep edge they take in its tail.", "The rest of the states lies in shells that aren't named, such as most elements' outer s, or in no orbital, as between the atoms. Most metals' empty p shells aren't projected on, so their neighbours' counts and shares take in part of that weight.", "These states are calculated without spin–orbit coupling, which would split Bi 6p and In 5p."], "structure": {"cell": {"a": 4.733, "c": 13.317}, "sites": [["Pd", "2a", 0, 0, 0], ["Pd", "8g", 0, 0.5, 0.1115], ["In", "2b", 0, 0, 0.5], ["Bi", "4e", 0, 0, 0.2304]], "relaxed_in": "r²SCAN", "starting_structure": "a calculated one from the Alexandria database"}, "values": {"filled_shells": {"Pd 4d": {"electrons_per_atom": 9.4, "centre_eV": -2.68, "lower_mark_eV": -4.3, "upper_mark_eV": -1.1}, "In 5s": {"electrons_per_atom": 1.2, "centre_eV": -6.07, "lower_mark_eV": -7.4, "upper_mark_eV": -1.2}, "In 5p": {"electrons_per_atom": 1.9, "centre_eV": -3.46, "lower_mark_eV": -5.9, "upper_mark_eV": -0.7}, "Bi 6s": {"electrons_per_atom": 1.8, "centre_eV": -10.76, "lower_mark_eV": -12.8, "upper_mark_eV": -2.5}, "Bi 6p": {"electrons_per_atom": 3.0, "centre_eV": -3.7, "lower_mark_eV": -6.4, "upper_mark_eV": -0.7}}, "states_at_the_fermi_level_per_eV_per_atom": 0.33, "mean_states_per_eV_per_atom_in_ranges_from_the_fermi_level": {"−1.5 to 0 eV": 0.99, "−0.3 to 0 eV": 0.37, "0 to 0.3 eV": 0.32, "0 to 1.5 eV": 0.34}, "shares_at_the_fermi_level_percent": {"Pd 4d": 44, "Bi 6p": 28, "In 5p": 9, "In 5s": 4, "Bi 6s": 3, "the rest": 11}, "states_at_the_fermi_level_per_eV_per_atom_of_its_element": {"Pd 4d": 0.24, "In 5s": 0.11, "In 5p": 0.23, "Bi 6s": 0.04, "Bi 6p": 0.37}}, "ground_state": {"method": "r²SCAN", "program": "our DFT code", "energy_above_hull_meV_per_atom": 108, "magnetic_order": "none"}, "notes_on_the_results": {"notes": ["Within 1.5 eV of the Fermi level the density of states, per eV and atom and averaged over about 0.1 eV, is highest (2.44) at −1.40 eV. It stays above half of that from −1.58 to −1.23 eV, which reaches beyond those 1.5 eV. Within 1.5 eV of the Fermi level it is lowest (0.28) at +0.30 eV."]}, "run_times": {"this_property": ["Our DFT code, r²SCAN single point with density of states (8 atoms, 8×8×8 k-mesh, 15×15×15 k-mesh for the density of states): 20 s on 16 vCPUs (AMD EPYC)."]}}